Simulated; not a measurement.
{"formula": "Na4P4O12·4H2O", "space_group": "P2_1/c", "property": "electric field gradients and quadrupole couplings", "method": {"name": "r²SCAN", "program": "dft", "known_error": "In our tests on 74 crystals, 83 quadrupole couplings of various elements lay typically 10% from the measured ones, and within 25% four times in five, though small ones can be far off."}, "notes": ["The gradients are for atoms at rest. Vzz is the tensor's principal value of largest size. A coupling is the size of eQVzz/h, for the isotope's tabulated quadrupole moment Q (Stone, IAEA, INDC(NDS)-0833, 2021). A site's number counts its element's sites in the structure's order.", "Our tests had no ²H. Where water or a CH₃, NH₃ or NH₄ group turns, a measured coupling is an average, and can be far smaller.", "The remaining notes are on the crystal's structure and ground state.", "A real form can lie above another if it is made at high pressure or temperature. DFT can also misrank two forms, as r²SCAN puts rutile above anatase, and hcp Co above bcc.", "The gap in r²SCAN is typically 20 to 30% too narrow, by our tests."], "caution": "Some of these results are doubtful; see the notes after them.", "values": {"sites": {"Na1": {"Vzz_1e21_V_per_m2": -0.79, "asymmetry": 0.88, "Vzz_axis": "towards a neighbouring O", "isotope": "23Na", "quadrupole_coupling_size_MHz": 1.99, "highest_NQR_line_MHz": 1.12}, "Na2": {"Vzz_1e21_V_per_m2": 0.5, "asymmetry": 0.55, "Vzz_axis": "towards a neighbouring H", "isotope": "23Na", "quadrupole_coupling_size_MHz": 1.25, "highest_NQR_line_MHz": 0.657}, "H1": {"Vzz_1e21_V_per_m2": 4.05, "asymmetry": 0.1, "isotope": "2H", "quadrupole_coupling_size_MHz": 0.28, "highest_NQR_line_MHz": 0.217}, "H2": {"Vzz_1e21_V_per_m2": 3.79, "asymmetry": 0.12, "isotope": "2H", "quadrupole_coupling_size_MHz": 0.262, "highest_NQR_line_MHz": 0.204}, "H3": {"Vzz_1e21_V_per_m2": 3.84, "asymmetry": 0.11, "isotope": "2H", "quadrupole_coupling_size_MHz": 0.265, "highest_NQR_line_MHz": 0.206}, "H4": {"Vzz_1e21_V_per_m2": 3.67, "asymmetry": 0.12, "isotope": "2H", "quadrupole_coupling_size_MHz": 0.254, "highest_NQR_line_MHz": 0.198}, "P1": {"Vzz_1e21_V_per_m2": -8.52, "asymmetry": 0.47}, "P2": {"Vzz_1e21_V_per_m2": -8.11, "asymmetry": 0.66}, "O1": {"Vzz_1e21_V_per_m2": -13.9, "asymmetry": 0.83, "isotope": "17O", "quadrupole_coupling_size_MHz": 8.63, "highest_NQR_line_MHz": 2.35}, "O2": {"Vzz_1e21_V_per_m2": -14.6, "asymmetry": 0.84, "isotope": "17O", "quadrupole_coupling_size_MHz": 9.03, "highest_NQR_line_MHz": 2.45}, "O3": {"Vzz_1e21_V_per_m2": 7.96, "asymmetry": 0.09, "isotope": "17O", "quadrupole_coupling_size_MHz": 4.92, "highest_NQR_line_MHz": 1.47}, "O4": {"Vzz_1e21_V_per_m2": 8.07, "asymmetry": 0.15, "isotope": "17O", "quadrupole_coupling_size_MHz": 4.99, "highest_NQR_line_MHz": 1.49}, "O5": {"Vzz_1e21_V_per_m2": 8.05, "asymmetry": 0.07, "isotope": "17O", "quadrupole_coupling_size_MHz": 4.98, "highest_NQR_line_MHz": 1.49}, "O6": {"Vzz_1e21_V_per_m2": 7.87, "asymmetry": 0.04, "isotope": "17O", "quadrupole_coupling_size_MHz": 4.87, "highest_NQR_line_MHz": 1.46}, "O7": {"Vzz_1e21_V_per_m2": 13.0, "asymmetry": 0.41, "isotope": "17O", "quadrupole_coupling_size_MHz": 8.06, "highest_NQR_line_MHz": 2.34}, "O8": {"Vzz_1e21_V_per_m2": 13.2, "asymmetry": 0.36, "isotope": "17O", "quadrupole_coupling_size_MHz": 8.16, "highest_NQR_line_MHz": 2.39}}}, "structure": {"cell": {"a": 6.13, "b": 12.277, "c": 9.655, "beta": 92.01}, "sites": [["Na", "4e", 0.0644, 0.1254, 0.4257], ["Na", "4e", 0.2582, 0.0614, 0.029], ["H", "4e", 0.0091, 0.5798, 0.716], ["H", "4e", 0.0777, 0.703, 0.3581], ["H", "4e", 0.1332, 0.6524, 0.6118], ["H", "4e", 0.1665, 0.2246, 0.1602], ["P", "4e", 0.401, 0.0043, 0.6889], ["P", "4e", 0.4559, 0.6796, 0.9907], ["O", "4e", 0.0485, 0.1835, 0.2006], ["O", "4e", 0.0545, 0.5843, 0.6212], ["O", "4e", 0.1793, 0.0213, 0.6229], ["O", "4e", 0.2351, 0.7272, 0.0072], ["O", "4e", 0.3487, 0.2504, 0.5201], ["O", "4e", 0.4308, 0.5087, 0.3403], ["O", "4e", 0.4355, 0.5996, 0.8587], ["O", "4e", 0.4809, 0.0988, 0.3822]], "relaxed_in": "r²SCAN", "starting_structure": "a measured one from the Crystallography Open Database"}, "ground_state": {"method": "r²SCAN", "program": "dft", "energy_above_hull_meV_per_atom": 32, "magnetic_order": "none"}, "notes_on_the_results": {"notes": ["Where the asymmetry is near 1, Vzz's sign and axis say little.", "The remaining notes are on the crystal's structure and ground state.", "The crystal lies 32 meV per atom above another structure of this formula, a measured one (COD 8000213) in space group P2_1/c too but with its atoms arranged differently."]}, "run_times": {"this_property": ["r²SCAN single point with electric field gradients (64 atoms, 60 k-points): 15 s on 16 vCPUs (AMD EPYC)."]}}